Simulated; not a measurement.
{"formula": "AgHg(CO3)2", "space_group": "C2/c", "property": "band gap", "method": {"name": "HSE06, without phonons or spin–orbit coupling, but for the values that name the coupling", "program": "dft", "known_error": "We have no test on such magnets, and in our tests on 44 magnetic insulators of 3d metals HSE06 missed the measured gap by 0.7 eV on average."}, "notes": ["Whether the gap is direct is judged in the zone of the magnetic cell, which is twice as large as the crystal's primitive cell and folds its bands.", "That is with the moments along c, and is only an estimate, since a magnet's band edges may be other states in the two methods.", "The remaining notes are on the crystal's structure and ground state.", "r²SCAN can choose the wrong magnetic order, or give one to a crystal that really has none."], "caution": "The crystal's structure or ground state is in some doubt; see the notes after the results.", "values": {"band_gap_eV": 1.32, "gap_type": "indirect, but nearly direct", "least_direct_gap_eV": 1.35, "band_gap_with_spin_orbit_eV": 1.31, "sizes_of_the_largest_moments_within_atomic_spheres_μB": {"Ag": 0.47}}, "structure": {"cell": {"a": 8.351, "b": 10.104, "c": 6.012, "beta": 106.93}, "sites": [["Ag", "4e", 0, 0.116, 0.25], ["Hg", "4e", 0, 0.6235, 0.25], ["C", "8f", 0.2482, 0.1448, 0.7437], ["O", "8f", 0.1239, 0.0805, 0.6107], ["O", "8f", 0.1309, 0.4227, 0.1263], ["O", "8f", 0.2495, 0.2283, 0.2527]], "relaxed_in": "r²SCAN", "starting_structure": "a calculated one from the Alexandria database"}, "ground_state": {"method": "r²SCAN", "program": "dft", "energy_above_hull_meV_per_atom": 35, "band_gap_eV": 0.31, "band_gap_with_spin_orbit_eV": 0.3, "magnetic_order": "antiferromagnetic"}, "notes_on_the_results": {"notes": ["The gap with spin–orbit coupling is HSE06's, less the 0.01 eV that the coupling takes from the gap in r²SCAN on this structure.", "The coupling changes the ground state's gap by at most a third, and on average narrows its direct gaps by under a third of the least one, so the bands are taken not to be inverted by it.", "The remaining notes are on the crystal's structure and ground state.", "The ground state's band edges weren't searched for again with spin–orbit coupling, so its gap with that may be too wide."]}, "run_times": {"this_property": ["HSE06 single point with band energies (40 atoms, 20 k-points, bands at 10 k-points, spin-polarised): 2.3 min on 32 vCPUs (Intel Xeon)."]}}